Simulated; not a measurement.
{"formula": "TiCoNiPt", "space_group": "Pmmm", "property": "plasma frequency and Fermi velocity", "method": {"name": "r²SCAN", "program": "The DFT code and BoltzTraP2 26.3.1", "known_error": "In our tests on 28 metals, its plasma frequencies missed the measured ones by 13% in the median and were mostly too high, most of all in the magnets Fe and FeSn, at 1.7 and 2.6 times the measured."}, "notes": ["BoltzTraP2 interpolated the bands from 637 irreducible k-points. The sums over the Fermi surface are at 300 K, without spin–orbit coupling. The plasma frequency is Drude's, unscreened. All electrons are taken to have one mean free path λ, which isn't calculated. Correlations that make electrons heavier are left out.", "These are the figures of the magnetic order that is given, and can change much with that order.", "The remaining notes are on the crystal's structure and ground state.", "r²SCAN puts the magnetic metals Cr, Fe and Co too low in energy beside many of their compounds, so one that has been made can seem unstable, most of all where that element is among its competing phases.", "r²SCAN can give a metal moments that are too large, or that the real one lacks, and can choose the wrong order."], "values": {"plasma_frequency_eV": 3.18, "rms_fermi_velocity_1e5_m_per_s": 4.12, "resistivity_times_mean_free_path_1e-16_ohm_m2": 23.0, "lowest_plasma_frequency_eV": 2.82, "highest_plasma_frequency_eV": 3.61, "resistivity_times_mean_free_path_along_best_axis_1e-16_ohm_m2": 18.5, "resistivity_times_mean_free_path_along_worst_axis_1e-16_ohm_m2": 30.0, "spin_polarisation_of_current_percent": -30}, "structure": {"cell": {"a": 3.664, "b": 3.669, "c": 3.782}, "sites": [["Ti", "1a", 0, 0, 0], ["Co", "1f", 0.5, 0.5, 0], ["Ni", "1d", 0.5, 0, 0.5], ["Pt", "1g", 0, 0.5, 0.5]], "relaxed_in": "r²SCAN", "starting_structure": "a calculated one from the Alexandria database"}, "ground_state": {"method": "r²SCAN", "program": "dft", "energy_above_hull_meV_per_atom": 12, "magnetic_order": "ferromagnetic"}, "notes_on_the_results": {"notes": ["The plasma frequency is 3.61 eV along c, 3.07 along a and 2.82 along b, with a root mean square of 3.18.", "The resistivity times λ is 18.5 × 10⁻¹⁶ Ω m² along c, 23.3 along a and 30.0 along b, with a harmonic mean of 23.0.", "The mean plasma frequency is 1.88 eV for the majority spin and 2.57 eV for the minority spin, which add in squares. In these sums the two spins have 0.03 and 0.26 states per eV and atom, with root-mean-square velocities of 7.90 and 3.49 × 10⁵ m/s. With one relaxation time, the current's spin polarisation is 30%, in favour of the minority spin."]}, "run_times": {"this_property": ["r²SCAN single point with band energies, 3 runs (4 atoms, 4,056 k-points, spin-polarised): from 17 s (bands at 637 k-points) to 20 s (bands at 320 k-points) on 16 vCPUs (AMD EPYC), summing to 57 s.", "BoltzTraP2, band interpolation and Boltzmann transport, 2 runs (4 atoms, 11 bands): 16 s (244 irreducible k-points) and 20 s (637 irreducible k-points) on 4 vCPUs (Intel Xeon).", "Together these used 18 vCPU-minutes."]}}